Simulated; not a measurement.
{"formula": "Mg2CdO3", "space_group": "P-3m1", "property": "doping limits", "method": {"name": "r²SCAN supercells of the charged native defects, at one k-point, corrected for their size, and set against HSE06's band edges", "program": "VASP 6.6.1, with our DFT code for the band edges and the permittivity, and pydefect 0.10.1 for the correction", "known_error": "Where two crystals' limits differed by 0.75 eV or more, the one with the lower value had reached the higher measured carrier density in 26 of 26 p-type pairs, mostly against three oxides, and 36 of 47 n-type ones, and in wide gaps the limits can be too hopeful by 0.7 eV or more."}, "notes": ["The limits are from vacancies of Mg, Cd and O; interstitial Mg, Cd and O; the antisites O on Mg, O on Cd, Mg on O and Cd on O. Net charges are in brackets, with any spin. With its electrons paired, each is taken at its usual charges, or, if it has none, at growing charges of both signs, up to one that is too great for it, and beyond 4 only as far as its ions' full charges lead. Unpaired electrons are tried where one of those states has a level for them. A listed state needn't be the defect's stable one anywhere in the gap, and at a high charge may include carriers that the host traps beside it. The supercell has 72 atoms, and its images lie 9.9 Å apart. There, at one mean-value k-point, away from Γ, VASP relaxed 79 defect structures with PBEsol, and then, with r²SCAN, each defect's best at each charge that it held. A relaxation stops, often at its first step in the second functional, once it is predicted to gain under 4 meV more in the first or 8 meV in the second, and that gain is counted. One that runs out of steps may have up to 50 meV left. The size correction (after Kumagai and Oba) uses a static permittivity of 12.3 to 13.3 by axis.", "A limit is the Fermi level at which the first of these native defects costs nothing, and says nothing of whether a dopant dissolves or is shallow.", "The remaining notes are on the crystal's structure and ground state.", "The gap in r²SCAN is typically 20 to 30% too narrow, by our tests."], "caution": "Some of these results are doubtful; see the notes after them.", "structure": {"cell": {"a": 3.08, "c": 7.702}, "sites": [["Mg", "2d", "1/3", "2/3", 0.344], ["Cd", "1a", 0, 0, 0], ["O", "1b", 0, 0, 0.5], ["O", "2d", "1/3", "2/3", 0.8055]], "relaxed_in": "r²SCAN", "starting_structure": "a calculated one from the Open Quantum Materials Database"}, "values": {"host_band_gap_eV": 3.65, "p_type_limit_above_valence_band_eV": 0.64, "n_type_limit_below_conduction_band_eV": 0.33, "growth_for_these_limits": "the best for each doping"}, "ground_state": {"method": "r²SCAN", "program": "our DFT code", "energy_above_hull_meV_per_atom": 53, "magnetic_order": "none"}, "notes_on_the_results": {"notes": ["Aligned by the mean electrostatic potential, HSE06's valence-band top lies 0.80 eV below r²SCAN's, and its conduction-band bottom 0.13 eV above r²SCAN's, whose gap is 2.72 eV with the supercell's settings. The chemical potentials are bounded by the crystal's competing phases, calculated in our DFT code with r²SCAN at 0 K, and by O₂ at 1000 K and 1 bar, with free energies from CODATA and the NIST-JANAF tables. Any lower form of its own formula is ignored. These energies put the crystal 53 meV per atom above its competing phases of other formulas, so it is taken as level with them, which narrows the chemical potentials' range or fixes them. No growth is in equilibrium with so unstable a crystal. Its own atoms' chemical potentials are on average 0.05 eV higher than those that are used, and one element's may be many times that, which could shift a limit either way.", "p-type limit: 0.64 eV, counted from the valence-band top into the gap. With the Fermi level there, the O vacancy (2+) costs nothing. This is with chemical potentials, counted from the elements at 0 K, of −4.85 eV for Mg, −1.41 eV for Cd and −1.10 eV for O, in equilibrium with O₂ gas at 1000 K and 1 bar, solid CdO from the Materials Project and solid MgO from the Materials Project.", "In that growth, with the Fermi level at the valence-band top, the formation energies, in the order in which the donors would pin it, are −1.27 eV for the O vacancy (2+), 2.33 eV for Cd on O (4+), 0.81 eV for the O vacancy (+, spin 1/2), 3.46 eV for Mg on O (4+), 2.92 eV for Cd on O (3+, spin 1/2), 2.82 eV for interstitial Mg (2+), 4.43 eV for Mg on O (3+, spin 1/2), 3.94 eV for Cd on O (2+), 4.03 eV for interstitial Cd (2+), 4.66 eV for O on Mg (2+), 5.88 eV for Mg on O (2+), 4.02 eV for O on Cd (+, spin 1/2), 5.72 eV for O on Mg (+, spin 1/2) and 7.00 eV for interstitial Cd (+, spin 1/2). Around the O vacancy (2+), its 3 nearest Mg (at first 2.12 Å away) move about 0.2 Å outwards, and its 3 nearest Cd (at first 2.32 Å away) move about 0.05 Å outwards.", "n-type limit: 0.33 eV, counted from the conduction-band bottom into the gap. With the Fermi level there, the Cd vacancy (2−) costs nothing. This is with chemical potentials, counted from the elements at 0 K, of −3.43 eV for Mg, 0.00 eV for Cd and −2.51 eV for O, in equilibrium with elemental Cd, solid CdO from the Materials Project and solid MgO from the Materials Project.", "In that growth, with the Fermi level at the conduction-band bottom, the formation energies, in the order in which the acceptors would pin it, are −0.66 eV for the Cd vacancy (2−), 0.62 eV for the Mg vacancy (2−), 5.38 eV for O on Cd (4−), 4.34 eV for O on Cd (3−, spin 1/2), 6.99 eV for O on Mg (4−), 3.65 eV for O on Cd (2−), 6.00 eV for O on Mg (3−, spin 1/2), 4.78 eV for interstitial O (2−), 4.82 eV for O on Mg (2−), 2.52 eV for the Cd vacancy (−, spin 1/2), 11.92 eV for Cd on O (4−), 10.62 eV for Cd on O (3−, spin 1/2), 9.75 eV for Cd on O (2−, spin 1), 4.94 eV for interstitial O (−, spin 1/2), 5.40 eV for O on Cd (−, spin 1/2), 12.56 eV for Mg on O (2−), 6.32 eV for O on Mg (−, spin 1/2) and 9.06 eV for Cd on O (−, spin 1/2). Where a defect costs more at a greater charge, by these energies it never takes that charge with the Fermi level in the gap. Around the Cd vacancy (2−), its 6 nearest O (at first 2.32 Å away) move about 0.1 Å outwards.", "HSE06 often falls short in a gap this wide. DD-RSH-CAM, a hybrid whose exact exchange follows the crystal's screening in r²SCAN, puts the band edges 5.0 eV apart, by our DFT code and without spin–orbit coupling. In oxides that is often 0.5 eV or more too wide. With its edges in place of HSE06's, the same defects would give a p-type limit of 1.74 eV and an n-type limit of 0.58 eV. In our tests on four oxides and nitrides, published n-type limits lay within about 0.2 eV of DD-RSH-CAM's, and three p-type ones between the two hybrids'.", "O on Mg (4+), O on Mg (3+), O on Cd (2+) and the Mg vacancy (−) are left out, since each doesn't hold that charge here, and takes electrons from the valence band or from distant atoms. Mg on O (4−), Mg on O (−) and Mg on O (3−) are left out, since each doesn't hold that charge here, and gives electrons to the conduction band or to distant atoms. Whether a defect holds a charge was tested only in PBEsol or r²SCAN, so a state that is left out might be held with the Fermi level between r²SCAN's band edge and HSE06's. The p-type limit lies beyond r²SCAN's own band edge, so such a state could pin the Fermi level sooner. A hole or an electron in a wide orbital that is made of a band's own states is taken to move with that band's edge from r²SCAN to HSE06. The formation energies above include that change, which is 0.80 eV for O on Mg (+, spin 1/2), 0.80 eV for the Cd vacancy (−, spin 1/2), 0.26 eV for Mg on O (2−), 0.13 eV for Cd on O (2−, spin 1), 0.13 eV for Cd on O (−, spin 1/2) and 0.13 eV for Cd on O (3−, spin 1/2)."]}, "run_times": {"this_property": ["Our DFT code, r²SCAN single point (6 atoms, 144 k-points): 4 s on 4 vCPUs (Intel Xeon 6975P-C).", "Our DFT code, HSE06 single point with band energies (6 atoms, 144 k-points, bands at 3 k-points): 22 s on 16 vCPUs (Intel Xeon).", "Our DFT code, r²SCAN single point with band energies (6 atoms, 400 k-points, bands at 4 k-points): 8 s on 4 vCPUs (Intel Xeon).", "Our DFT code, r²SCAN DFPT Γ-point phonons, permittivity and Born charges with their ground state (6 atoms, 243 k-points, further k-points of its own for the field's response): 14 s on 16 vCPUs (AMD EPYC).", "pydefect, finite-size charge corrections, 113 runs: 1 to 3 s each on 4 vCPUs, summing to 4.0 min.", "Our DFT code, r²SCAN DFPT permittivity and Born charges with their ground state (6 atoms, 243 k-points, further k-points of its own for the field's response): 16 s on 4 vCPUs (AMD EPYC).", "Our DFT code, RPA@r²SCAN dielectric matrix at one q-point with its ground state (6 atoms, 9 k-points, 568 empty bands, 150 eV screening cutoff): 6 s on 4 vCPUs (Intel Xeon).", "Our DFT code, DD-RSH-CAM single point (6 atoms, 144 k-points): 16 s on 16 vCPUs (Intel Xeon).", "Our DFT code, DD-RSH-CAM's screened stand-in single point with band energies (6 atoms, 144 k-points, bands at 3 k-points): 24 s on 16 vCPUs (Intel Xeon).", "Its runs, timed or not, include those on the perfect crystal, and any on an element, but not those behind its hull of competing phases."]}}